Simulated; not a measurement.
{"formula": "Ni2ZnGe2", "space_group": "P-3m1", "property": "relaxed structure and formation energy", "method": {"name": "r²SCAN", "program": "dft", "known_error": "On alloys and other crystals with few anions or none in our tests, it missed measured formation enthalpies by 0.05 eV per atom and volumes by 1.5% on average. Its competing phases and elements may have used one too. Put on one zero, their energies agreed within 0.13 meV per atom in nine of ten, but about one magnetic run in fifty ended in another state."}, "notes": ["A learned potential took the relaxation's first steps, and DFT finished it. No distortion of lower symmetry was looked for, except any that an order of spins or orbitals brings, so the crystal may be unstable against one.", "The hull is built from a list of measured and predicted phases of these elements, in the same method. Most of those were relaxed by a learned potential and then loosely by DFT, which in a few left the potential's cell as it was.", "In our tests the cohesive energies of 22 transition metals missed by 0.4 eV per atom on average, and a compound carries its elements' errors in proportion.", "The states at the Fermi level are averaged over about 0.1 eV.", "The formation energy is relative to ferromagnetic fcc Ni, hcp Zn and diamond Ge.", "Our list of phases has no other structure of this formula, so none was compared."], "values": {"formation_energy_eV_per_atom": -0.205, "energy_above_hull_meV_per_atom": 26, "cohesive_energy_eV_per_atom": 3.91, "band_gap_eV": 0.0, "states_at_fermi_level_per_eV_per_atom": 0.23, "unenhanced_sommerfeld_coefficient_mJ_per_K2_per_mol_of_atoms": 0.54, "density_g_per_cm3": 7.95, "volume_Å3_per_atom": 13.7, "magnetic_order": "none", "dimensions_of_bonding": 3, "is_polar": false, "nearest_neighbours_Å": {"Ni–Ge": 2.35, "Ni–Zn": 2.48}, "neighbours": {"Ni": "5 Ge (1 at 2.35, 1 at 2.36 and 3 at 2.52 Å) and 3 Zn at 2.48 Å", "Zn": "6 Ni at 2.48 Å and 6 Ge at 2.86 Å", "Ge": "5 Ni (1 at 2.35, 1 at 2.36 and 3 at 2.52 Å), 3 Ge at 2.80 Å and 3 Zn at 2.86 Å"}, "shortest_distances_of_other_pairs_Å": {"Ni–Ni": 2.8}, "lowest_mixture_of_other_formulas": [{"formula": "NiGe", "space_group": "Pnma", "share_of_atoms": 0.727, "formation_energy_eV_per_atom": -0.263, "structure_is_from": "the Materials Project"}, {"formula": "Ni2Zn11", "space_group": "I-43m", "share_of_atoms": 0.236, "formation_energy_eV_per_atom": -0.168, "structure_is_from": "the Materials Project"}, {"formula": "Ge", "share_of_atoms": 0.036}], "energy_above_that_mixture_meV_per_atom": 26}, "structure": {"cell": {"a": 4.1, "c": 4.704}, "sites": [["Ni", "2d", "1/3", "2/3", 0.1597], ["Zn", "1a", 0, 0, 0], ["Ge", "2d", "1/3", "2/3", 0.659]], "relaxed_in": "r²SCAN", "before_relaxation": {"source": "a calculated one from the Alexandria database", "space_group": "P-3m1", "cell": {"a": 4.145, "c": 4.795}, "sites": [["Ni", "2d", "1/3", "2/3", 0.1596], ["Zn", "1a", 0, 0, 0], ["Ge", "2d", "1/3", "2/3", 0.6589]]}}, "notes_on_the_results": {"notes": ["The relaxed crystal is itself among the listed phases, one from Alexandria.", "No lower state came from starting with parallel spins.", "Its electrons could fill whole bands, but these overlap the next by at least 1.77 eV."]}, "run_times": {"relaxation_and_ground_state": ["The learned potential PET-OMat, first guess at the structure, which DFT may not use (5 atoms): 6 s on 4 vCPUs (Intel Xeon).", "r²SCAN single point, 5 runs (5 atoms): from 4 s (486 k-points, light settings) to 11 s (486 k-points, spin-polarised, light settings) on 4 vCPUs (AMD EPYC), summing to 39 s.", "r²SCAN relaxation (5 atoms, 648 k-points, 6 steps): 8 s on 4 vCPUs (AMD EPYC).", "r²SCAN relaxation (5 atoms, 1,617 k-points, 5 steps): 14 s on 16 vCPUs (AMD EPYC).", "r²SCAN single point with band energies (5 atoms, 900 k-points, bands at 376 k-points): 29 s on 4 vCPUs (AMD EPYC).", "Together these used 9.2 vCPU-minutes."]}}